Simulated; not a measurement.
{"formula": "RbCd4As2P", "space_group": "R-3m", "property": "Bader charges", "method": {"name": "r²SCAN+rVV10, with Bader's analysis of the density", "program": "our DFT code", "known_error": "In our tests on over 100 crystals, our DFT code's and VASP's mean charges of an element differed by 0.01 e in the median, and by about 0.3 e at most, in perchlorates, where our DFT code's match a calculation with all the electrons."}, "notes": ["Sites are numbered by element in the order of the structure's list, and are given only where an element's atoms differ by 0.05 e or more.", "A Bader charge is not an oxidation state: in a salt it's usually smaller, and in an alloy it also counts how the atoms share the space.", "Our own script averages the atoms' charges, and gives any maximum of the density on a bond between two like atoms of a non-metal or metalloid to those atoms.", "Electrons between the atoms, as in an electride, count as an atom's unless the density has a maximum there."], "caution": "The crystal's structure or ground state is in some doubt; see the notes after the results.", "values": {"mean_charges_e": {"Rb": 0.76, "Cd": 0.54, "As": -0.91, "P": -1.07}, "charges_of_unlike_sites_e": {"Cd1": 0.59, "Cd2": 0.48}, "mean_basin_volumes_Å3": {"Rb": 28.1, "Cd": 22.2, "As": 32.6, "P": 26.4}}, "structure": {"cell": {"a": 4.45, "c": 36.466}, "sites": [["Rb", "3a", 0, 0, 0], ["Cd", "6c", 0, 0, 0.1961], ["Cd", "6c", 0, 0, 0.4149], ["As", "6c", 0, 0, 0.2687], ["P", "3b", 0, 0, 0.5]], "relaxed_in": "r²SCAN+rVV10", "starting_structure": "a calculated one from the Open Quantum Materials Database"}, "ground_state": {"method": "r²SCAN+rVV10", "program": "our DFT code", "energy_above_hull_meV_per_atom": 11, "magnetic_order": "none"}, "notes_on_the_results": {"notes": ["The remaining notes are on the crystal's structure and ground state.", "The ground state's bands, in r²SCAN+rVV10, touch or overlap only slightly, and that functional can close a real gap."]}, "run_times": {"this_property": ["Our DFT code, r²SCAN+rVV10 single point with Bader charges (8 atoms, 578 k-points): 41 s on 4 vCPUs (Intel Xeon)."]}}